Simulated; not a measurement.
{"formula": "Cs5Au2O", "space_group": "Cmcm", "property": "electric field gradients and quadrupole couplings", "method": {"name": "r²SCAN", "program": "dft", "known_error": "In our tests on 74 crystals, none a known magnet or with a U, 83 quadrupole couplings lay typically 10% from the measured ones, but small ones can be far off, and in four salts with nearly degenerate d orbitals Fe's Mössbauer splittings were mostly 1.6 to 3 times too large."}, "notes": ["Spin–orbit coupling is left out, which can move the gradients at and beside Au. In our tests it moved some heavy elements' by next to nothing, and Bi's in Bi₂Se₃ by over half.", "The gradients are those of the magnetic state, whose order, uneven filling of the orbitals or slight distortion can give a site a gradient or an asymmetry that the structure's symmetry forbids.", "The remaining notes are on the crystal's structure and ground state.", "r²SCAN can give a metal moments that are too large, or that the real one lacks, and can choose the wrong order."], "caution": "Some of these results are doubtful; see the notes after them.", "structure": {"cell": {"a": 6.776, "b": 16, "c": 15.767}, "sites": [["Cs", "4c", 0, 0.1969, 0.25], ["Cs", "8f", 0, 0.1973, 0.6212], ["Cs", "8f", 0, 0.4429, 0.627], ["Au", "8f", 0, 0.3317, 0.0679], ["O", "4c", 0, 0.6794, 0.25]], "relaxed_in": "r²SCAN", "starting_structure": "a calculated one from the Alexandria database"}, "values": {"sites": null}, "ground_state": {"method": "r²SCAN", "program": "dft", "energy_above_hull_meV_per_atom": 70, "magnetic_order": "ferromagnetic", "kind_of_order_is_decided_in_this_method": false}, "notes_on_the_results": {"notes": ["The gradients are for atoms at rest. Vzz is the tensor's principal value of largest size, in 10²¹ V/m², and η its asymmetry. C_Q is the size of eQVzz/h, for ¹⁹⁷Au, which has spin 3/2 and Q = +547 mb (Stone, IAEA, INDC(NDS)-0833, 2021). A site's number counts its element's sites in the structure's order. None is given as a value, since a gradient at Au didn't settle.", "The gradient at Au didn't settle, since its Vzz of about −2.59 changes by 1.51 on a coarser mesh of k-points.", "Vzz at other sites: Cs1 −10.2, Cs2 −8.94 (with η = 0.90, so of unsure sign), Cs3 −16.3, O +3.70.", "At another element's site that isn't called unsure, a coarser mesh of k-points may change the gradient by up to a quarter, or by 0.04 × 10²¹ V/m² where it is small.", "The remaining notes are on the crystal's structure and ground state.", "The magnetic order is undecided, since a rougher run with opposed spins, which are slight within the atomic spheres, ended near or below parallel spins and wasn't followed up."]}, "run_times": {"this_property": ["r²SCAN single point with electric field gradients, 2 runs (16 atoms, spin-polarised, 800 eV cutoff): 5.6 min (144 k-points) and 26 min (240 k-points) on 16 vCPUs (Intel Xeon)."]}}